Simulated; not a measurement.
{"formula": "Tl2InAlS4", "space_group": "Pmn2_1", "property": "relaxed structure and formation energy", "method": {"name": "r²SCAN+rVV10", "program": "our DFT code", "known_error": "On layered crystals in our tests, it missed measured formation enthalpies by 0.08 eV per atom and volumes by 1.9% on average. Its competing phases and elements may have used any of our builds. Put on one zero, their energies agreed within 0.13 meV per atom in nine of ten, but about one magnetic run in fifty ended in another state."}, "notes": ["A learned potential took the relaxation's first steps, and DFT finished it. No distortion of lower symmetry was looked for, except any that an order of spins or orbitals brings, so the crystal may be unstable against one.", "The values with spin–orbit coupling rest on a further run, with no atom moved. All the others leave it out. In our tests on six compounds, our DFT code and VASP differed by 0.01 eV per atom on average in the coupling's effect on the formation energy.", "The hull is built from a list of measured and predicted phases of these elements, in the same method. Most of those were relaxed by a learned potential and then loosely by DFT, which in a few left the potential's cell as it was.", "Without spin–orbit coupling, which lowers free atoms of Tl, Pb, Bi and Po, the cohesive energy is too high.", "A label such as S1 counts that element's sites, in the structure's order.", "The formation energy is relative to hcp Tl, fcc In, fcc Al and orthorhombic S₈.", "Our list of phases has no other structure of this formula, so none was compared.", "The gap in r²SCAN+rVV10 is typically 20 to 30% too narrow, by our tests."], "structure": {"cell": {"a": 7.6, "b": 9.303, "c": 6.286}, "sites": [["Tl", "4b", 0.2358, 0.1505, 0], ["In", "2a", 0, 0.3873, 0.4466], ["Al", "2a", 0, 0.633, 0.9454], ["S", "2a", 0, 0.4029, 0.0519], ["S", "2a", 0, 0.6331, 0.5849], ["S", "4b", 0.2402, 0.7608, 0.0405]], "relaxed_in": "r²SCAN+rVV10", "before_relaxation": {"source": "a calculated one from the Alexandria database", "space_group": "Pmn2_1", "cell": {"a": 7.722, "b": 9.508, "c": 6.483}, "sites": [["Tl", "4b", 0.2386, 0.1623, 0], ["In", "2a", 0, 0.3859, 0.4558], ["Al", "2a", 0, 0.631, 0.9558], ["S", "2a", 0, 0.4061, 0.0694], ["S", "2a", 0, 0.6261, 0.6034], ["S", "4b", 0.2384, 0.7588, 0.0439]]}}, "values": {"formation_energy_eV_per_atom": -0.812, "energy_above_hull_meV_per_atom": 68, "cohesive_energy_eV_per_atom": 3.74, "band_gap_eV": 1.52, "gap_is_direct": false, "least_direct_gap_eV": 1.69, "density_g_per_cm3": 5.07, "volume_Å3_per_atom": 27.78, "magnetic_order": "none", "formation_energy_with_spin_orbit_eV_per_atom": -0.777, "band_gap_with_spin_orbit_eV": 1.47, "least_direct_gap_with_spin_orbit_eV": 1.67, "dimensions_of_bonding": 2, "is_polar": true, "nearest_neighbours_Å": {"Al–S": 2.24, "In–S": 2.45, "Tl–S": 2.89}, "neighbours": {"Tl": "3 S (1 at 2.89, 1 at 2.97 and 1 at 3.01 Å) and 1 Tl at 3.58 Å [TlS₃, with angles of 81, 86 and 87°; 1 more S at 3.50 Å]", "In": "4 S (1 at 2.45, 2 at 2.48 and 1 at 2.49 Å) [InS₄ tetrahedron, angles 106 to 116°]", "Al": "4 S (1 at 2.24, 2 at 2.26 and 1 at 2.27 Å) [AlS₄ tetrahedron, angles 105 to 115°]", "S1": "1 Al at 2.24 Å, 1 In at 2.49 Å (Al–S–In 111°) and 2 Tl at 2.97 Å", "S2": "1 Al at 2.27 Å, 1 In at 2.45 Å (Al–S–In 111°) and 2 Tl at 2.89 Å", "S3": "1 Al at 2.26 Å, 1 In at 2.48 Å (Al–S–In 107°) and 1 Tl at 3.01 Å"}, "shortest_distances_of_other_pairs_Å": {"In–Al": 3.8, "Tl–Al": 3.99, "Tl–In": 3.99}, "lowest_mixture_of_other_formulas": [{"formula": "TlAlS2", "space_group": "C2/c", "share_of_atoms": 0.5, "formation_energy_eV_per_atom": -1.045, "structure_is_from": "the Materials Project"}, {"formula": "TlInS2", "space_group": "P6_3/mmc", "share_of_atoms": 0.5, "formation_energy_eV_per_atom": -0.714, "structure_is_from": "the Materials Project"}], "energy_above_that_mixture_meV_per_atom": 68}, "notes_on_the_results": {"notes": ["Through its 3 S, Tl shares corners with 2 Tl (Tl–S–Tl 74 to 88°), 3 In and 3 Al. Through its 4 S, In shares corners with 6 Tl and 4 Al. Through its 4 S, Al shares corners with 6 Tl and 4 In.", "The strongest bonds, judged by their lengths, form layers, and the shortest contact between those is Tl–S at 3.63 Å.", "No moments survive from a start with parallel spins.", "The band gap is indirect, from Γ to the zone-boundary point k = (0, 0.5, 0). The least direct gap lies at the zone-boundary point k = (0, 0.5, 0). Here k is in the reciprocal axes of the conventional cell."]}, "run_times": {"relaxation_and_ground_state": ["The learned potential PET-MAD, first guess at the structure, which DFT may not use (16 atoms): 11 s on 4 vCPUs (AMD EPYC).", "Our DFT code, r²SCAN+rVV10 single point, 2 runs (16 atoms): 12 s (16 k-points) and 52 s (24 k-points, spin-polarised) on 4 vCPUs (Intel Xeon).", "Our DFT code, r²SCAN+rVV10 relaxation, 2 runs (16 atoms): 8 s (24 k-points, 7 steps) and 16 s (90 k-points, 2 steps) on 16 vCPUs.", "Our DFT code, r²SCAN+rVV10 single point with band energies, 2 runs (16 atoms, 24 k-points): 4 s (bands at 16 k-points) and 19 s (bands at 58 k-points) on 16 vCPUs.", "Our DFT code, r²SCAN+rVV10+SOC single point with band energies (16 atoms, 16 k-points, bands at 12 k-points): 9 s on 16 vCPUs (AMD EPYC).", "Together these used 20 vCPU-minutes."]}}